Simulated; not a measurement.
{"formula": "La2Cu3AgGa4", "space_group": "P-4m2", "property": "relaxed structure and formation energy", "method": {"name": "r²SCAN", "program": "dft", "known_error": "On alloys and other crystals with few anions or none in our tests, it missed measured formation enthalpies by 0.05 eV per atom and volumes by 1.5% on average. Its competing phases and elements may have used any of our builds. Put on one zero, their energies agreed within 0.13 meV per atom in nine of ten, but about one magnetic run in fifty ended in another state."}, "notes": ["A learned potential took the relaxation's first steps, and DFT finished it. No distortion of lower symmetry was looked for, except any that an order of spins or orbitals brings, so the crystal may be unstable against one.", "The hull is built from a list of measured and predicted phases of these elements, in the same method. Most of those were relaxed by a learned potential and then loosely by DFT, which in a few left the potential's cell as it was.", "In our tests the cohesive energies of 22 transition metals missed by 0.4 eV per atom on average, and a compound carries its elements' errors in proportion.", "The states at the Fermi level are averaged over about 0.1 eV.", "A label such as Cu1 counts that element's sites, in the structure's order.", "The formation energy is relative to double hcp La, fcc Cu, fcc Ag and α-Ga.", "Our list of phases has no other structure of this formula, so none was compared."], "structure": {"cell": {"a": 4.311, "c": 10.216}, "sites": [["La", "2g", 0, 0.5, 0.2548], ["Cu", "1a", 0, 0, 0], ["Cu", "2g", 0, 0.5, 0.6238], ["Ag", "1b", 0.5, 0.5, 0], ["Ga", "1c", 0.5, 0.5, 0.5], ["Ga", "1d", 0, 0, 0.5], ["Ga", "2g", 0, 0.5, 0.8623]], "relaxed_in": "r²SCAN", "before_relaxation": {"source": "a calculated one from the Alexandria database", "space_group": "P-4m2", "cell": {"a": 4.352, "c": 10.243}, "sites": [["La", "2g", 0, 0.5, 0.2535], ["Cu", "1a", 0, 0, 0], ["Cu", "2g", 0, 0.5, 0.6244], ["Ag", "1b", 0.5, 0.5, 0], ["Ga", "1c", 0.5, 0.5, 0.5], ["Ga", "1d", 0, 0, 0.5], ["Ga", "2g", 0, 0.5, 0.8613]]}}, "values": {"formation_energy_eV_per_atom": -0.462, "energy_above_hull_meV_per_atom": 32, "cohesive_energy_eV_per_atom": 3.84, "band_gap_eV": 0.0, "states_at_fermi_level_per_eV_per_atom": 0.6, "unenhanced_sommerfeld_coefficient_mJ_per_K2_per_mol_of_atoms": 1.42, "density_g_per_cm3": 7.48, "volume_Å3_per_atom": 18.99, "magnetic_order": "none", "dimensions_of_bonding": 3, "is_polar": false, "nearest_neighbours_Å": {"Cu–Ga": 2.44, "Ag–Ga": 2.57, "La–Ga": 3.27}, "neighbours": {"La": "8 Ga (4 at 3.27 and 4 at 3.30 Å), 6 Cu (4 at 3.29 and 2 at 3.38 Å) and 2 Ag at 3.38 Å", "Cu1": "4 Ga at 2.57 Å, 4 Ag at 3.05 Å and 4 La at 3.38 Å [distorted cuboctahedron]", "Cu2": "5 Ga (1 at 2.44 and 4 at 2.50 Å) and 4 La at 3.29 Å", "Ag": "4 Ga at 2.57 Å, 4 Cu at 3.05 Å and 4 La at 3.38 Å [distorted cuboctahedron]", "Ga1 and Ga2": "4 Cu at 2.50 Å, 4 Ga at 3.05 Å and 4 La at 3.30 Å", "Ga3": "3 Cu (1 at 2.44 and 2 at 2.57 Å), 2 Ag at 2.57 Å and 4 La at 3.27 Å"}, "shortest_distances_of_other_pairs_Å": {"Cu–Cu": 3.96}, "lowest_mixture_of_other_formulas": [{"formula": "LaGa2", "space_group": "P6/mmm", "share_of_atoms": 0.435, "formation_energy_eV_per_atom": -0.819, "structure_is_from": "the Materials Project"}, {"formula": "LaCu9Ga4", "space_group": "I4/mcm", "share_of_atoms": 0.384, "formation_energy_eV_per_atom": -0.272, "structure_is_by_analogy": true}, {"formula": "La14Ag51", "space_group": "P-6", "share_of_atoms": 0.128, "formation_energy_eV_per_atom": -0.253, "structure_is_from": "the Materials Project"}, {"formula": "Cu", "share_of_atoms": 0.053}], "energy_above_that_mixture_meV_per_atom": 32}, "notes_on_the_results": {"notes": ["No lower state came from starting with parallel or opposed spins."]}, "run_times": {"relaxation_and_ground_state": ["The learned potential PET-MAD, first guess at the structure, which DFT may not use (10 atoms): 9 s on 4 vCPUs (AMD EPYC).", "r²SCAN single point, 8 runs (10 atoms): from 13 s (192 k-points, light settings) to 39 s (192 k-points, spin-polarised, light settings) on 4 vCPUs (AMD EPYC), summing to 3.1 min.", "r²SCAN single point, 4 runs (20 atoms, spin-polarised, light settings): from 20 s (98 k-points) to 31 s (96 k-points) on 16 vCPUs (AMD EPYC), summing to 95 s.", "r²SCAN relaxation (10 atoms, 196 k-points, 5 steps): 33 s on 4 vCPUs (AMD EPYC).", "r²SCAN relaxation (10 atoms, 486 k-points, 4 steps): 15 s on 16 vCPUs (AMD EPYC).", "r²SCAN single point with band energies (10 atoms, 256 k-points, bands at 126 k-points): 12 s on 16 vCPUs (AMD EPYC).", "Together these used 48 vCPU-minutes."]}}